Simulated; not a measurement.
{"formula": "MgGa2VO6", "space_group": "P1", "property": "magnetic ground state among collinear orders", "method": {"name": "r²SCAN+U (U = 1 eV on V)", "program": "dft", "known_error": "On oxides and halides with a U in our tests, it told rightly whether a magnet has a net moment or is an antiferromagnet in 158 of 184, missed measured ordered moments by 0.3 μB on average, and gave an order to 10 of 11 that really have none. Its competing phases and elements may have used one too. Put on one zero, their energies agreed within 0.13 meV per atom in nine of ten, but about one magnetic run in fifty ended in another state."}, "notes": ["The moments are spins alone, and a site's is that within a sphere whose radius is about 0.4 of its atom's shortest bond.", "A label such as O2 counts that element's sites, in the structure's order.", "A U can give moments to a compound with one d electron that really has none, as it does the metal SrVO₃, and VO₂, whose ions really pair."], "caution": "Some of these results are doubtful; see the notes after them.", "structure": {"cell": {"a": 4.941, "b": 5.034, "c": 5.33, "alpha": 62.17, "beta": 89.59, "gamma": 60.98}, "sites": [["Mg", "1a", 0, 0, 0], ["Ga", "1a", 0.2962, 0.4176, 0.8699], ["Ga", "1a", 0.7804, 0.4417, 0.359], ["V", "1a", 0.496, 0.0052, 0.4866], ["O", "1a", 0.1, 0.4988, 0.1861], ["O", "1a", 0.2354, 0.8952, 0.6829], ["O", "1a", 0.4109, 0.912, 0.1849], ["O", "1a", 0.5957, 0.2131, 0.6777], ["O", "1a", 0.6891, 0.2236, 0.1905], ["O", "1a", 0.8955, 0.5395, 0.6672]], "relaxed_in": "r²SCAN+U (U = 1 eV on V)", "starting_structure": "a calculated one from the Alexandria database"}, "values": {"magnetic_order": "ferromagnetic", "kind_of_order_is_decided_in_this_method": false, "net_moment_μB_per_formula_unit": 1.0, "magnetisation_T": 0.12, "site_moments_μB": {"V": 0.77, "O2": -0.05}, "list_of_orders": [{"order": "parallel spins", "energy_meV_per_magnetic_atom": 0}, {"order": "spins opposed in none of the V–V pairs at 4.94 Å, none at 5.03 Å and all at 5.33 Å", "energy_meV_per_magnetic_atom": 0.2}, {"order": "spins opposed in all of the V–V pairs at 4.94 Å, none at 5.03 Å and none at 5.33 Å", "energy_meV_per_magnetic_atom": 0.8}, {"order": "spins opposed in none of the V–V pairs at 4.94 Å, half at 5.03 Å and all at 5.33 Å", "energy_meV_per_magnetic_atom": 1.0}]}, "ground_state": {"method": "r²SCAN+U", "program": "dft", "energy_above_hull_meV_per_atom": 63}, "notes_on_the_results": {"notes": ["By their coarse meshes of k-points, the list's energies can be several meV off.", "The magnetic order is undecided, since the lowest states are too close to rank with confidence. One of them has opposed spins and no net moment, and the values are for another.", "This is the lowest state found from ten collinear starts. The list's distances and energies, per V, are from rougher runs with fewer k-points, on the structure relaxed from parallel spins. With the full k-points, and relaxed only where that promised a gain, the best other state lies 0.2 meV per V higher. The gap depends on the order: in r²SCAN+U and on the same k-points, another state, with opposed spins and no net moment, has a gap that is 0.12 eV wider. In the rougher runs, an opposed order at +1.2 meV per V has a gap in r²SCAN+U that is 0.22 eV wider than parallel spins'. The list leaves out further states, from +1.2 up.", "The electrons with a U may settle in several states, and this is the lowest that a search found in this cell."]}}